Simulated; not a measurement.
{"formula": "Mg2Ni3Si5", "space_group": "Cmc2_1", "property": "optical response and colour of a metal", "method": {"name": "r²SCAN", "program": "dft", "known_error": "In our tests on 21 metals, its reflectance near 633 nm missed the measured one by 4 percentage points in the median, but by 19 to 28 in copper, TiN and AuAl₂, and in an earlier test by 38 in VN."}, "notes": ["The spectrum is that of independent particles, without local fields or spin–orbit coupling. The free electrons' damping isn't calculated, but taken as 0.1 eV. The transitions between bands are smeared by 0.1 eV, and their lifetimes, which would smooth peaks and dips, are left out.", "A reflectance is a flat surface's at normal incidence, and the colour is that of its mirror reflection in daylight. They and ε are means over polarisations. The film is free-standing and has that mean ε, and the sunlight is AM1.5G. The sphere is far smaller than the wavelength, and a value for a range is a mean over photon energy. The dip is the lowest clear local minimum from 390 to 750 nm, and its place is only rough.", "The lowest plasmon is taken as the first energy at which ε₁ rises through zero with an ε₂ under 2, or under 5 if that zero is sharp. The strongest peak of energy loss can lie far higher. Over 8 eV ε₁ often grazes zero, so the plasmon can be many eV wide, and another zero could have counted. Its energy hasn't been tested against measurement."], "structure": {"cell": {"a": 3.775, "b": 22.313, "c": 6.402}, "sites": [["Mg", "4a", 0, 0.024, 0], ["Mg", "4a", 0, 0.3255, 0.0528], ["Ni", "4a", 0, 0.111, 0.7544], ["Ni", "4a", 0, 0.274, 0.5664], ["Ni", "4a", 0, 0.4478, 0.7822], ["Si", "4a", 0, 0.0985, 0.3908], ["Si", "4a", 0, 0.2071, 0.863], ["Si", "4a", 0, 0.2107, 0.2684], ["Si", "4a", 0, 0.3802, 0.487], ["Si", "4a", 0, 0.4484, 0.1586]], "relaxed_in": "r²SCAN", "starting_structure": "a calculated one from the Alexandria database"}, "values": {"unscreened_plasma_energy_of_free_electrons_eV": 3.93, "least_unscreened_plasma_energy_over_polarisations_eV": 2.32, "polarisation_of_plasmon_and_onset": "along a", "lowest_plasmon_eV": 18.93, "interband_onset_eV": null, "reflectance_percent": {"450 nm": 54, "550 nm": 51, "633 nm": 52, "650 nm": 52}, "permittivity_at_633_nm": {"ε1": 3.0, "ε2": 21}, "dip_in_reflectance": {"wavelength_nm": 560, "reflectance_percent": 51}, "interband_ε2": {"0.5 eV": 63, "0.75 eV": 49, "1 eV": 34, "1.25 eV": 30, "1.5 eV": 26, "2 eV": 20, "3 eV": 21, "5 eV": 10}, "colour_CIELAB": {"L*": 77, "a*": 1, "b*": -3, "C*": 3}, "sunlight_absorbed_by_an_opaque_piece_percent": 41, "daylight_through_a_10_nm_film_percent": 21, "width_of_hyperbolic_range_eV": 0.0, "absorption_of_a_small_sphere_in_water_um2_per_um3": {"400 to 700 nm": 11, "700 to 1350 nm": 5.4}, "mean_interband_ε2_from_800_to_2500_nm": 38}, "ground_state": {"method": "r²SCAN", "program": "dft", "energy_above_hull_meV_per_atom": 85, "magnetic_order": "none"}, "notes_on_the_results": {"notes": ["The free electrons' plasma energy is 3.93 eV (5.3 along a, 2.3 along b and 3.5 along c). The plasmon is given for light polarised along a, where the crystal conducts best. That polarisation's ε₁ first rises through zero at 1.59 eV, but with an ε₂ of 16 that is too damped to count as a plasmon. The lowest zero that is sharp, or has little loss, is the plasmon at 18.93 eV.", "For light polarised along a, the ε₂ of the transitions between bands is already over 1 at 0.3 eV, the lowest energy that is looked at, so no onset is given. A clear window, in which it stays under 1 just above the plasmon, is looked for only where the plasmon lies under 5 eV.", "At 633 nm, depending on the polarisation, it reflects 48% along a, 55% along b and 52% along c, a contrast of 8 points by the unrounded values.", "The absorption of a small sphere of it in water has no strong, clear peak between 0.5 and 5 eV, but rises to 50 μm² per μm³ by 5 eV. The sphere's plasmon needs ε₁ near −3.5 and a small ε₂.", "From 0.35 eV to 1.75 eV, ε₁ is negative for one polarisation and positive for another, and that is the widest of several such stretches. But to count as hyperbolic it has to be larger in size than ε₂ in both, and no such range is 0.05 eV wide. Within that stretch it comes nearest at 1.16 eV, where ε is −14 + 17i along a, 9.5 + 36i along b and −7.3 + 46i along c."]}, "run_times": {"this_property": ["r²SCAN single point with independent-particle optics (20 atoms, 288 k-points, 210 bands, k·p interpolation between the k-points): 1.8 min on 16 vCPUs (Intel Xeon)."]}}